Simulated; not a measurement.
{"formula": "UH8C14O6", "space_group": "C2/m", "property": "refractive index and optical absorption", "method": {"name": "r²SCAN+rVV10 by independent particles, moved to HSE06's gap, without excitons, local fields, phonons or spin–orbit coupling", "program": "dft", "known_error": "In our tests on 54 crystals with direct gaps over 1.2 eV, it missed the refractive index measured below the gap by 3% on average, while Abbe numbers were about a quarter too high, and absorption near the edge was often only half the measured."}, "notes": ["Local fields would lower the index and the absorption most for light polarised perpendicular to its layers. In our tests on four layered semiconductors, that index less the one within the layers was 0.2 to 0.6 too high, so a large birefringence may be half the real one, and a small one many times too small or of the wrong sign. With an empty 5f shell, the real absorption can begin far under HSE06's gap. UO₃'s begins about 1 eV under it (Wei et al., Chem. Sci. 16, 6744, 2025), and uranyl salts absorb from 2.5 eV (Skrodzki et al., Sci. Rep. 8, 11629, 2018), though our HSE06 gives UO₂F₂ a gap of 5.0 eV. If p, d or f levels of uranium form a band edge, spin–orbit coupling mixes them, which can brighten a weak or forbidden transition, though not one that parity forbids, and can shrink the spread between polarisations. r²SCAN+rVV10 misplaces the f levels of uranium, so the transitions from or to them are unreliable.", "The onsets share the error of HSE06's gap. In our three tests on gaps that end in an empty f level, HSE06 without spin–orbit coupling lay 0 to 1.1 eV above the measured optical gap.", "Coordinates of k are in the reciprocal axes of the conventional cell.", "The remaining notes are on the crystal's structure and ground state.", "The gap in r²SCAN+rVV10 is typically 20 to 30% too narrow, by our tests.", "With spin–orbit coupling a gap in r²SCAN+rVV10 is usually too narrow, so it needn't be nearer the real one than the gap without."], "caution": "Some of these results are doubtful; see the notes after them.", "structure": {"cell": {"a": 8.88, "b": 14.51, "c": 5.223, "beta": 106.78}, "sites": [["U", "2a", 0, 0, 0], ["H", "8j", 0.1308, 0.2664, 0.2139], ["H", "8j", 0.1335, 0.4342, 0.2147], ["C", "4h", 0, 0.1537, 0.5], ["C", "4h", 0, 0.255, 0.5], ["C", "4h", 0, 0.4491, 0.5], ["C", "8j", 0.0733, 0.3039, 0.3386], ["C", "8j", 0.0741, 0.3991, 0.3404], ["O", "4i", 0.202, 0, 0.0113], ["O", "8j", 0.0475, 0.1115, 0.3253]], "relaxed_in": "r²SCAN+rVV10", "starting_structure": "a measured one from the Crystallography Open Database"}, "values": {"refractive_index_at_long_wavelengths": 1.87, "electronic_permittivity": 3.56, "refractive_index_at_589_nm": 1.96, "refractive_index_at_589_nm_by_polarisation": {"at 47° from a": 1.58, "at 30° from c": 1.97, "along b": 2.33}, "birefringence_at_long_wavelengths": 0.577, "birefringence_at_589_nm": 0.75, "abbe_number": 10, "onset_of_direct_absorption_at_1_per_μm_eV": 3.04, "onset_above_band_gap_eV": 0.3, "onset_of_direct_absorption_at_10_per_μm_eV": 3.11, "direct_absorption_at_589_nm_per_μm": 0, "efficiency_of_an_ideal_solar_cell_0.5_μm_thick_by_direct_absorption_percent": 3.8}, "ground_state": {"method": "r²SCAN+rVV10", "program": "dft", "energy_above_hull_meV_per_atom": 191, "magnetic_order": "none"}, "notes_on_the_results": {"notes": ["Every transition is moved up by 1.25 eV, which makes the least direct gap 2.94 eV, as in HSE06. The band gap in HSE06 is 2.74 eV, and without phonons nothing is absorbed between the two.", "The transition across r²SCAN+rVV10's least direct gap, at the zone-boundary point k = (0, 1, 0), is weak: its Kane energy 2|p|²/m is 0.02 eV, as a mean over polarisations. The first transition at that point whose mean Kane energy is 1 eV or more lies 1.54 eV higher.", "Some polarisation reaches 1 per μm at 2.96 eV, and at 4.50 eV all of them do, a spread of 1.55 eV. The first polarisation lies along b and the last at 35° from a, 90° apart. In between, the strongest absorption falls back to 0.91 per μm, at 4.00 eV.", "Up to 10 eV, the mean ε₂, smoothed, has 6 peaks, of which the lowest in energy and the most prominent are 2.5 at 3.2 eV, 8.2 at 4.4 eV, 2.9 at 6.3 eV and 1.8 at 8.9 eV.", "The mean indices, the absorption, its onsets and the efficiency are from n and k averaged over the three principal polarisations, whose permittivities are the eigenvalues of the complex tensor. The electronic permittivity is the mean of those eigenvalues in the static limit, and so needn't be the mean index squared.", "Sunlight (AM1.5G) offers 3.6 mA/cm² above the band gap of 2.74 eV, of which a film 500 nm thick on a mirror, with no reflection at its front, absorbs 1.7 by direct transitions. With only the radiative loss of a perfect absorber with that gap, a film's efficiency would be 3.8%.", "Spin–orbit coupling, which is left out, narrows the least direct gap by 0.19 eV, and may move the onsets by as much."]}, "run_times": {"this_property": ["HSE06 single point with band energies (29 atoms, 36 k-points, bands at 5 k-points): 2.8 min on 16 vCPUs (AMD EPYC).", "r²SCAN+rVV10 single point with independent-particle optics, 2 runs (29 atoms, 48 k-points): 20 s (1 k-point for the optics, 51 empty bands) and 2.3 min (87 empty bands) on 16 vCPUs (AMD EPYC).", "Together these used 87 vCPU-minutes."]}}